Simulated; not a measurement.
{"formula": "ScNbO4", "space_group": "C2/m", "property": "Raman spectrum", "method": {"name": "harmonic modes at Γ, from force constants, Born charges and Raman tensors by perturbation theory in r²SCAN, with Placzek's formula for a powder's areas at 532 nm and 300 K, off resonance", "program": "The DFT code, with our own scripts for the modes, their symmetries and their areas", "known_error": "In our tests on 40 insulators, half of 110 measured Raman lines were met within 1.4%, and nine in ten within 7%; the line of largest area was the one that is measured strongest in 8 of 10 crystals (whose spectra we took from memory), and no efficiency was set against a measured one."}, "notes": ["Strongest means of largest area. Widths aren't calculated, and a narrow line may stand taller.", "Only a few kinds of bond are examined in naming a mode's motion, so it may also stretch others.", "The remaining notes are on the crystal's structure and ground state.", "In a wide-gap oxide of Ti, V, Nb, Ta, Mo or W, the gap in r²SCAN is typically 0 to 15% below the measured edge of absorption, by our tests."], "caution": "Some of these results are doubtful; see the notes after them.", "values": {"lines_allowed_by_symmetry": 18, "strongest_line_cm-1": 83, "strongest_line_percent_of_area": 21, "strongest_line_efficiency_1e-9_per_cm_per_sr": 430, "total_efficiency_1e-9_per_cm_per_sr": 2100, "lines": [{"frequency_cm-1": 83, "symmetry": "Bg", "area_percent_of_strongest": 100, "kinetic_energy_and_motion": "Nb 91%"}, {"frequency_cm-1": 128, "symmetry": "Ag", "area_percent_of_strongest": 7, "kinetic_energy_and_motion": "Nb 59%, O 32%"}, {"frequency_cm-1": 161, "symmetry": "Ag", "area_percent_of_strongest": 11, "kinetic_energy_and_motion": "Nb 40%, Sc 34%, O 25%"}, {"frequency_cm-1": 182, "symmetry": "Ag", "area_percent_of_strongest": 11, "kinetic_energy_and_motion": "O 66%, Sc 18%, Nb 17%"}, {"frequency_cm-1": 195, "symmetry": "Bg", "area_percent_of_strongest": 19, "kinetic_energy_and_motion": "O 87%"}, {"frequency_cm-1": 214, "symmetry": "Bg", "area_percent_of_strongest": 44, "kinetic_energy_and_motion": "O 75%, Sc 19%"}, {"frequency_cm-1": 242, "symmetry": "Bg", "area_percent_of_strongest": 5, "kinetic_energy_and_motion": "Sc 55%, O 45%"}, {"frequency_cm-1": 273, "symmetry": "Ag", "area_percent_of_strongest": 8, "kinetic_energy_and_motion": "O 68%, Sc 28%"}, {"frequency_cm-1": 322, "symmetry": "Ag", "area_percent_of_strongest": 28, "kinetic_energy_and_motion": "O 49%, Sc 46%"}, {"frequency_cm-1": 346, "symmetry": "Ag", "area_percent_of_strongest": 27, "kinetic_energy_and_motion": "O 55%, Sc 29%, Nb 16%"}, {"frequency_cm-1": 390, "symmetry": "Ag", "area_percent_of_strongest": 6, "kinetic_energy_and_motion": "O 94%"}, {"frequency_cm-1": 437, "symmetry": "Ag", "area_percent_of_strongest": 25, "kinetic_energy_and_motion": "O 55%, Nb 31%"}, {"frequency_cm-1": 457, "symmetry": "Ag", "area_percent_of_strongest": 6, "kinetic_energy_and_motion": "O 91%"}, {"frequency_cm-1": 464, "symmetry": "Bg", "area_percent_of_strongest": 20, "kinetic_energy_and_motion": "O 90%; stretches Nb–O"}, {"frequency_cm-1": 498, "symmetry": "Ag", "area_percent_of_strongest": 13, "kinetic_energy_and_motion": "O 84%"}, {"frequency_cm-1": 625, "symmetry": "Bg", "area_percent_of_strongest": 34, "kinetic_energy_and_motion": "O 97%"}, {"frequency_cm-1": 712, "symmetry": "Ag", "area_percent_of_strongest": 35, "kinetic_energy_and_motion": "O 88%; stretches Nb–O"}, {"frequency_cm-1": 860, "symmetry": "Ag", "area_percent_of_strongest": 86, "kinetic_energy_and_motion": "O 94%; stretches Nb–O"}], "optical_modes_by_where_symmetry_allows_them": {"Raman": "12Ag + 6Bg", "infrared": "5Au + 10Bu"}, "mean_electronic_permittivity": 4.29}, "structure": {"cell": {"a": 12.87, "b": 3.901, "c": 6.855, "beta": 107.11}, "sites": [["Sc", "4i", 0.1982, 0, 0.3022], ["Nb", "4i", 0.1015, 0, 0.7195], ["O", "4i", 0.0517, 0, 0.3658], ["O", "4i", 0.1358, 0, 0.9945], ["O", "4i", 0.25, 0, 0.6445], ["O", "4i", 0.3698, 0, 0.3013]], "relaxed_in": "r²SCAN", "starting_structure": "a calculated one from the Open Quantum Materials Database"}, "ground_state": {"method": "r²SCAN", "program": "dft", "energy_above_hull_meV_per_atom": 21, "magnetic_order": "none"}, "notes_on_the_results": {"notes": ["The line at 860 cm⁻¹ is 86% as strong as the strongest, so a small error could make them change places.", "In the vibration at 83 cm⁻¹, with the largest move of an atom taken as 0.1 Å, the first-order changes of length include −0.06 to +0.06 Å for Nb–O (1.81 to 2.12 Å long, and changing most at 2.00).", "For the three strongest lines, the sites with at least 15% of the kinetic energy are: Nb (91%) in the Bg line at 83 cm⁻¹; O2 (76%) in the Ag line at 860 cm⁻¹; O2 (62%) and Sc (19%) in the Bg line at 214 cm⁻¹. An element's sites are numbered in the structure's order.", "A separate calculation of its harmonic spectrum, by frozen waves, found no imaginary mode at its own wavevectors.", "The remaining notes are on the crystal's structure and ground state.", "The crystal lies 21 meV per atom above another structure of this formula, one from the Materials Project in space group P2/c."]}, "run_times": {"this_property": ["r²SCAN DFPT Γ-point phonons, permittivity and Born charges with their ground state (12 atoms, 72 k-points, further k-points of its own for the field's response): 30 s on 16 vCPUs (AMD EPYC).", "r²SCAN DFPT Raman tensors and χ⁽²⁾ with their ground state (12 atoms, 48 k-points, 196-point k-mesh for the density and further k-points of its own for the field's response): 54 s on 16 vCPUs (Intel Xeon).", "Together these used 22 vCPU-minutes."]}}